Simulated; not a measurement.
{"formula": "Sc2Zn5In", "space_group": "Amm2", "property": "surface energy and work function", "of": {"face": "(1 0 0)", "terminations": ["ScZn2In, with ScZn3 at 2.20 Å beneath it as cut", "ScZn3, with ScZn2In at 2.20 Å beneath it as cut"]}, "method": {"name": "r²SCAN on a slab", "program": "dft", "known_error": "In our r²SCAN tests, work functions were 0.2 eV too low on average and up to 0.7 (37 faces of 16 crystals), and five elements' mean surface energies within 21% of measurement; compounds' are untested."}, "notes": ["The surface stress is rough: in our test on one face of a metal, it went from 0.8 to 1.9 N/m with the mesh and the thickness.", "The cut breaks 15.9 Sc–Zn (2.84 to 2.89 Å), 12.8 Zn–Zn (2.68 to 2.83 Å), 6.4 Zn–In (2.76 Å), 3.2 Sc–In (2.90 Å) and 3.2 Sc–Sc (3.54 Å) bonds per nm², for the two new faces together.", "The slab's two sides differ, so its energy and stress are their means, and any pair of numbers is in the order of the terminations.", "The slab is bare and stoichiometric. A learned potential (PET-OMat) chose its cut and starting positions, from which r²SCAN relaxed it, with its middle held. A reconstruction may have been missed, and no other thickness was tried."], "caution": "The crystal's structure or ground state is in some doubt; see the notes after the results.", "structure": {"cell": {"a": 4.395, "b": 6.294, "c": 9.963}, "sites": [["Sc", "2a", 0, 0, 0], ["Sc", "2b", 0.5, 0, 0.2789], ["Zn", "2a", 0, 0, 0.4665], ["Zn", "4d", 0, 0.2731, 0.2235], ["Zn", "4e", 0.5, 0.2101, 0.5453], ["In", "2b", 0.5, 0, 0.81]], "relaxed_in": "r²SCAN", "starting_structure": "a calculated one from the Open Quantum Materials Database", "slab": {"atoms": 24, "thickness_A": 13.2, "surface_cell": {"a": 6.29, "b": 5.89, "gamma": 122.3}}}, "values": {"mean_surface_energy_J_per_m2": 1.05, "work_function_eV": [3.84, 3.82], "mean_tensile_surface_stress_averaged_over_directions_N_per_m": 2.0, "outer_atoms_move_out_from_slab_middle_A": [{"Sc": -0.11, "Zn": -0.07, "In": 0.28}, {"Sc": -0.01, "Zn": 0.05}]}, "ground_state": {"method": "r²SCAN", "program": "dft", "energy_above_hull_meV_per_atom": 61, "magnetic_order": "none"}, "notes_on_the_results": {"notes": ["The remaining notes are on the crystal's structure and ground state.", "The crystal's relaxation moved far from the starting structure."]}, "run_times": {"this_property": ["The learned potential PET-OMat, first guess at the structure, which DFT may not use (8 atoms): 12 s on 4 vCPUs (AMD EPYC).", "The learned potential PET-OMat, screening and relaxations of candidate slabs, 3 runs (at most 112 atoms): from 20 s (1 face) to 2.2 min (12 faces) on 16 vCPUs (Intel Xeon), summing to 3.3 min.", "r²SCAN relaxation in a fixed cell, 3 runs (24 atoms, cell with vacuum): from 47 s (49 k-points, 5 steps) to 79 s (54 k-points, 4 steps) on 16 vCPUs (Intel Xeon), summing to 3.0 min.", "r²SCAN single point, 6 runs: from 26 s (24 atoms, 100 k-points, cell with vacuum) to 70 s (24 atoms, 117 k-points, cell with vacuum) on 16 vCPUs, summing to 4.2 min.", "Together these used 2.8 vCPU-hours.", "These runs were for 3 cuts of its faces together."]}}